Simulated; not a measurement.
{"formula": "AgRhF5", "space_group": "C2/c", "property": "magnetic moments under pressure", "method": {"name": "r²SCAN, from cells of slightly less and more volume with the shape and atoms relaxed, at 0 K", "program": "dft", "known_error": "In our tests of r²SCAN on three strongly magnetic metals, the net moment's fall with pressure was within 12% of the measured one in two of them, but three times too small in YFe₂, and in 29 crystals whose d ln m/d ln V was 1 or more, another meta-GGA found no magnetic order in half, and typically differed by a factor of two in the rest."}, "notes": ["The remaining notes are on the crystal's structure and ground state.", "Without a U, r²SCAN can turn an insulating oxide or halide with moments into a metal.", "r²SCAN can give a metal moments that are too large, or that the real one lacks, and can choose the wrong order."], "caution": "The crystal's structure or ground state is in some doubt; see the notes after the results.", "values": {"log_moment_slope_with_log_volume": 0.19, "hydrostatic_bulk_modulus_GPa": 32.5}, "structure": {"cell": {"a": 7.669, "b": 7.733, "c": 7.383, "beta": 116.87}, "sites": [["Ag", "4a", 0, 0, 0], ["Rh", "4b", 0, 0.5, 0], ["F", "4e", 0, 0.4062, 0.25], ["F", "8f", 0.061, 0.2696, 0.9554], ["F", "8f", 0.2237, 0.049, 0.3565]], "relaxed_in": "r²SCAN", "starting_structure": "a guess, made by putting other elements into another crystal's structure, and relaxing or resizing it with learned potentials"}, "ground_state": {"method": "r²SCAN", "program": "dft", "energy_above_hull_meV_per_atom": 7, "magnetic_order": "ferromagnetic", "kind_of_order_is_decided_in_this_method": false}, "notes_on_the_results": {"notes": ["With 2% less and more volume (steps of 0.02 in ln V), and the shape and atoms relaxed, in the same magnetic order, the pressure changes by +0.71 and −0.59 GPa, which is a bulk modulus of 32.5 GPa. Each 1% of volume changes a by 0.24%, b by 0.50% and c by 0.20%, and the angles too.", "The integral of the spin density's size, which is 0.15 μB per atom, changes by −0.32% when squeezed and by +0.43% when stretched, so d ln m/d ln V is 0.19. The net moment doesn't change.", "The remaining notes are on the crystal's structure and ground state.", "The magnetic order is undecided, since the lowest states are too close to rank with confidence.", "The ground state leaves out spin–orbit coupling, which is strong on Rh, and can change or remove the moments, and with them the order and any gap."]}, "run_times": {"this_property": ["r²SCAN relaxation in a fixed cell, 9 runs (14 atoms, 484 k-points, spin-polarised): from 31 s (1 step) to 82 s (5 steps) on 16 vCPUs (AMD EPYC), summing to 8.6 min."]}}